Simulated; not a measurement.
{"film": "amorphous Si₂N₂O", "guest": "Cu", "charge": "+1", "method": "Plane-wave PAW DFT in our DFT code, at Γ, in fixed periodic cells with one added atom of the guest. Many starts were proposed by a learned potential, and r²SCAN found every structure here, with a cutoff of 330 eV, coarse grids and a held total spin. Energies are single points at those structures, with a free spin and the program's search for lower electronic states, in r²SCAN, r²SCAN+rVV10 and PBEsol at 570 eV, and in HSE06 and DD-PBE0 at 510 eV. (The cutoffs are smooth, and the program's warnings quote their upper ends, 10% higher.) Another method may prefer another site, spin or path than r²SCAN's. DD-PBE0 is PBE0 with 1/ε∞ of exact exchange, here 0.3. A full shell with a wide gap was tested for a magnetic state only in r²SCAN. There is no spin–orbit coupling, and no thermal or zero-point term. A cell's highest filled and lowest empty Kohn–Sham levels are given where they lie at the guest, shifted for its images, which can put them outside the gap.", "cells": "The film is modelled by 6 periodic cells, with no surface, which were chosen from 32 for a low energy, a wide gap and few dangling bonds. First the learned potential PET-MAD-S 1.6 quenched 1 from the melt at a median rate of about 60 K/ps, with springs to keep hot anions from pairing; learned NEP potentials quenched 5 from the melt at a median rate of about 4 K/ps and a chosen density, with springs against gas molecules, and the learned PET-MAD-S 1.6 annealed those. r²SCAN, in an earlier build of our DFT code, then aged each by keeping whichever of over 100 local disturbances lowered it, and r²SCAN+rVV10 relaxed it to zero stress. This record uses 3 of them.", "check_against_measurements": "This film and charge haven't been checked. In the method's main check, which it missed, singly charged ions' barriers in SiO₂ and As₂Se₃ were about a quarter too low. Six looser comparisons were from 56% too low to 31% too high, and four disputed or doubtful measurements were missed by factors of 2 to 9.", "known_errors": "Cells' barriers scatter by a median 21% of their mean. A missed chain leaves a barrier too high, and a missed site too low. Searched twice as hard from another seed, 11 barriers under 2.8 eV moved by a mean of 7% (37% at worst). Higher ones are usually too high: 11 moved by a mean of 12% (39% at worst), mostly downwards. The RPA, at r²SCAN's structures, differed from 113 full shells' barriers by a mean of 4%, and VASP's r²SCAN from 14 barriers by 1%. In cells four times as large, 9 barriers at charge +1 moved by a mean of 1.4%, and 3 other saddles weren't found again. Real films have rarer and deeper traps, and other defects, than a few small cells do.", "film_alone": {"atoms_in_a_cell": {"N": 44, "O": 22, "Si": 44}, "density_g_per_cm3": 2.84, "r²SCAN_permittivity_at_Γ_as_a_median_of_three_cells": {"static": 6.3, "optical": 3.3}, "gap_at_Γ_eV": {"r²SCAN": 3.74, "r²SCAN+rVV10": 3.68, "PBEsol": 3.19, "HSE06": 4.68, "DD-PBE0": 5.89}, "flaws_summed_over_these_cells": {"O with 3 bonds": 1, "Si with 5 bonds": 1, "N with 4 bonds": 1, "N with 2 bonds": 1}}, "definitions": "A cell's barrier is the highest top on the lowest chain of hops found that takes the guest from its lowest site to a site at least 10 Å away, and counts from the lowest site. The search, in r²SCAN, pulled the guest from the low sites in many directions, ran elastic bands between some of them, converged the saddles that mattered, and relaxed to both sides of each. The other methods were run only at the first site and r²SCAN's one or two highest tops, so they can miss their own highest. It's that atom's own barrier, with no field and no other defect. The charge is the whole cell's, and the barrier has no correction for its images. The film's strain energy is that of its atoms as they stand, with the guest taken away, over the untouched film. Its lasting change compares the last site with the first, each emptied and relaxed. Two of the film's atoms count as bonded up to 0.33 Å over their covalent radii's sum, unless both are Si, Ge, B or P and they share two or more N, O or C neighbours. A bond is listed as broken or made only if their distance also changes by over 0.5 Å, and a metal's contacts with metals, Si or Ge aren't listed.", "this_charge's_mean_energy_over_the_stablest_at_mid-gap_eV": {"r²SCAN": 0.0, "HSE06": 0.0}, "mean_barrier_eV": {"r²SCAN": 1.84, "r²SCAN+rVV10": 1.85, "PBEsol": 1.8, "HSE06": 1.78, "DD-PBE0": 1.76}, "methods_spread_percent_of_r²SCAN's": 5, "methods_agree_on_the_cells'_order": true, "rates": {"about": "log₁₀ of the rate a second of such a move, from each method's mean barrier, with an assumed prefactor of 10¹³ a second, no field, and the film and the charge unchanged. An error of 0.2 eV is 1.5 powers of ten at 400 °C.", "100 °C": {"r²SCAN": -11.9, "r²SCAN+rVV10": -12.0, "PBEsol": -11.3, "HSE06": -11.0, "DD-PBE0": -10.8, "r²SCAN's_slowest_and_fastest_cells": [-15.2, -8.0]}, "400 °C": {"r²SCAN": -0.8, "r²SCAN+rVV10": -0.9, "PBEsol": -0.5, "HSE06": -0.3, "DD-PBE0": -0.2, "r²SCAN's_slowest_and_fastest_cells": [-2.7, 1.4]}}, "by_cell": {"cell 1": {"search": "127 pulls and 20 bands met 30 sites and 17 converged saddles, in 4,917 force calls, until nothing was left to try.", "barrier_eV": {"r²SCAN": 1.55, "r²SCAN+rVV10": 1.58, "PBEsol": 1.6, "HSE06": 1.41, "DD-PBE0": 1.35, "RPA on r²SCAN's orbitals, at Γ only, with a screening cutoff of 400 eV": 1.42}, "r²SCAN": {"lowest_site": {"film's_bonds_changed": "none", "neighbours_Å": "N 1.98, N 2.00, Si 2.41", "guest's_Bader_charge_e": 0.59, "cell's_moment_μB": 0, "lowest_empty_level": {"over_the_film's_valence_edge_eV": 3.3, "share_on_the_guest": 0.2}, "film's_strain_energy_eV": 0.53, "atoms_within_3.6_Å_of_the_guest_xyz": "N 1.53 1.21 -0.36; N -1.47 -1.04 -0.87; Si 0.91 0.85 -2.07; O -0.45 0.07 2.57; Si -2.61 0.36 -0.49; N 2.04 -0.38 1.77; N -2.13 1.54 0.79; Si -0.64 -1.49 -2.46; Si 2.91 0.52 0.54; Si 1.06 0.61 2.76; N -0.29 0.04 -3.07; Si 1.03 2.97 -0.62; N 0.84 -2.27 -2.13; O -0.58 -3.11 0.65; Si -1.88 -2.64 -0.19; N 0.34 2.47 -2.11; O 2.26 0.11 -2.63"}, "highest_top": {"distance_from_the_lowest_site_Å": 3.4, "film's_bonds_changed_since_then": "none", "neighbours_Å": "O 1.93, O 2.09, N 2.11, O 2.25, Si 2.31", "guest's_Bader_charge_e": 0.7, "cell's_moment_μB": 0, "highest_filled_level": {"over_the_film's_valence_edge_eV": 0.28, "share_on_the_guest": 0.78}, "film's_strain_energy_eV": 0.65, "atoms_within_3.6_Å_of_the_guest_xyz": "O 0.32 -1.50 -1.18; O -2.08 -0.15 -0.12; N -0.42 -0.03 2.07; O 2.09 0.35 0.76; Si 0.97 1.11 1.78; Si -2.12 -0.17 1.56; Si 0.52 -0.62 -2.53; N 0.60 2.61 0.97; N -0.63 0.61 -2.95; N 1.79 0.54 -2.49; Si 1.20 -2.83 -0.81; Si -0.75 -1.62 3.06; Si -3.38 0.31 -1.03; N 1.03 -3.32 0.78"}, "hops": [{"top_eV": 1.55, "neighbours_at_the_top_Å": "O 1.93, O 2.09, N 2.11, O 2.25, Si 2.31", "next_site_eV": 0.68, "neighbours_there_Å": "N 1.89, N 1.97, Si 2.30, O 2.32, O 2.38", "guest_moves_Å": 5.1, "film's_largest_move_Å": 0.2, "lesser_sites_passed": 1}, {"top_eV": 1.32, "neighbours_at_the_top_Å": "O 2.08, N 2.12, N 2.23, N 2.26, O 2.41, Si 2.42, Si 2.46", "next_site_eV": 0.48, "neighbours_there_Å": "N 1.98, O 2.03, O 2.31", "guest_moves_Å": 2.9, "film's_largest_move_Å": 0.2}, {"top_eV": 1.03, "neighbours_at_the_top_Å": "O 2.03, O 2.11", "next_site_eV": 0.25, "neighbours_there_Å": "O 1.89, O 1.93, N 2.25", "guest_moves_Å": 2.6, "film's_largest_move_Å": 0.3}, {"top_eV": 0.62, "neighbours_at_the_top_Å": "O 2.10, O 2.28, O 2.49, N 2.61", "next_site_eV": 0.45, "neighbours_there_Å": "N 2.06, O 2.08, O 2.25", "guest_moves_Å": 2.7, "film's_largest_move_Å": 0.1, "lesser_sites_passed": 1}, {"top_eV": 1.2, "neighbours_at_the_top_Å": "O 2.01, N 2.09, O 2.19, N 2.32, Si 2.44, Si 2.46, N 2.63", "next_site_eV": 0.48, "neighbours_there_Å": "N 1.89, N 1.95, O 2.20, Si 2.27", "guest_moves_Å": 3.8, "film's_largest_move_Å": 0.4, "lesser_sites_passed": 1}, {"top_eV": 1.29, "neighbours_at_the_top_Å": "N 2.07, N 2.42, N 2.51, Si 2.71", "next_site_eV": 0.13, "neighbours_there_Å": "O 1.98, N 1.99, N 2.37", "guest_moves_Å": 2.9, "film's_largest_move_Å": 0.3}], "film's_bonds_changed_at_the_end": "none", "lasting_change_in_the_film_eV": 0.0}}, "cell 2": {"search": "194 pulls and 12 bands met 48 sites and 12 converged saddles, in 5,859 force calls, of which the last 3,902 gained little or nothing.", "barrier_eV": {"r²SCAN": 1.86, "r²SCAN+rVV10": 1.88, "PBEsol": 1.73, "HSE06": 1.89, "DD-PBE0": 1.89}, "r²SCAN": {"lowest_site": {"film's_bonds_changed": "none", "neighbours_Å": "O 1.86, N 1.92", "guest's_Bader_charge_e": 0.7, "cell's_moment_μB": 0, "highest_filled_level": {"over_the_film's_valence_edge_eV": -0.06, "share_on_the_guest": 0.79}, "film's_strain_energy_eV": 0.45, "atoms_within_3.6_Å_of_the_guest_xyz": "O 0.87 -1.28 -1.02; N -1.06 1.44 0.69; Si -2.65 0.72 0.22; O -0.11 2.05 -1.92; N 2.63 0.57 -0.85; Si -1.21 2.52 -0.79; O 2.12 1.29 1.66; N -2.90 -0.90 -0.18; Si 2.77 -1.26 -0.97; Si -0.87 2.06 2.34; Si 0.83 -2.43 -2.20; N -2.72 1.75 -1.13; Si 3.21 1.46 0.49; O -2.11 -0.80 -2.80; O 0.66 -2.84 2.10"}, "highest_top": {"distance_from_the_lowest_site_Å": 7.5, "film's_bonds_changed_since_then": "none", "neighbours_Å": "O 1.90, N 2.07, N 2.12, Si 2.17", "guest's_Bader_charge_e": 0.56, "cell's_moment_μB": 0, "film's_strain_energy_eV": 0.84, "atoms_within_3.6_Å_of_the_guest_xyz": "O -1.83 -0.51 -0.01; N 0.63 1.74 -0.92; N 0.52 0.02 2.05; Si 1.30 1.53 0.82; Si -2.57 0.72 -0.85; N 2.64 0.47 0.84; Si 2.08 -0.81 1.84; O 1.90 -2.21 1.00; Si -2.39 -1.73 0.91; Si 1.49 1.27 -2.45; N -2.07 2.34 -0.37; Si -0.68 2.99 -1.20; Si -0.61 -0.68 3.20; N -1.47 -1.93 2.34; N 2.80 0.31 -1.90; N 0.28 0.43 -3.45; N -2.49 0.29 -2.50"}, "hops": [{"top_eV": 0.39, "neighbours_at_the_top_Å": "O 1.89, N 2.19, N 2.25, Si 2.49", "next_site_eV": 0.2, "neighbours_there_Å": "O 1.85, N 1.93", "guest_moves_Å": 1.5, "film's_largest_move_Å": 0.1}, {"top_eV": 1.83, "neighbours_at_the_top_Å": "N 2.16, O 2.19, O 2.33, Si 2.54", "next_site_eV": 0.97, "neighbours_there_Å": "N 1.93, N 2.18, Si 2.31, O 2.37", "guest_moves_Å": 4.7, "film's_largest_move_Å": 0.5, "lesser_sites_passed": 1}, {"top_eV": 1.86, "neighbours_at_the_top_Å": "O 1.90, N 2.07, N 2.12, Si 2.17", "next_site_eV": 1.49, "neighbours_there_Å": "N 2.17, O 2.20, O 2.32, O 2.55, N 2.58", "guest_moves_Å": 3.9, "film's_largest_move_Å": 0.5}, {"top_eV": 1.72, "neighbours_at_the_top_Å": "O 2.19, N 2.33, N 2.46, Si 2.54", "next_site_eV": 1.19, "neighbours_there_Å": "N 2.05, O 2.06, Si 3.00", "guest_moves_Å": 2.5, "film's_largest_move_Å": 0.2}, {"top_eV": 1.67, "neighbours_at_the_top_Å": "O 2.02, N 2.37, N 2.49, O 2.55, Si 2.62", "next_site_eV": 1.51, "neighbours_there_Å": "N 2.06, O 2.06", "guest_moves_Å": 2.0, "film's_largest_move_Å": 0.2}, {"top_eV": 1.69, "neighbours_at_the_top_Å": "O 2.16, N 2.21, N 2.34, O 2.35, Si 2.41", "next_site_eV": 1.2, "neighbours_there_Å": "N 1.98, O 2.03, N 2.52", "guest_moves_Å": 2.2, "film's_largest_move_Å": 0.3}], "film's_bonds_changed_at_the_end": "none", "lasting_change_in_the_film_eV": 0.0}}, "cell 3": {"search": "251 pulls and 14 bands met 44 sites and 21 converged saddles, in 6,891 force calls, of which the last 3,667 gained little or nothing.", "barrier_eV": {"r²SCAN": 2.09, "r²SCAN+rVV10": 2.08, "PBEsol": 2.06, "HSE06": 2.05, "DD-PBE0": 2.05}, "r²SCAN": {"lowest_site": {"film's_bonds_changed": "none", "neighbours_Å": "N 1.81, N 1.88, O 2.57, Si 2.90", "guest's_Bader_charge_e": 0.57, "cell's_moment_μB": 0, "highest_filled_level": {"over_the_film's_valence_edge_eV": -0.68, "share_on_the_guest": 0.48}, "film's_strain_energy_eV": 0.56, "atoms_within_3.6_Å_of_the_guest_xyz": "N -1.61 -0.48 -0.69; N 0.72 1.12 1.32; O -0.34 -2.15 1.36; Si -2.70 -0.02 0.48; Si 1.30 -0.09 2.43; O -1.01 2.54 -0.64; Si -0.80 1.39 2.39; Si -1.64 -0.46 -2.34; Si -0.01 2.20 -1.89; Si 1.54 2.43 0.58; Si 1.11 -2.63 0.86; N 1.61 2.23 -1.17; N -2.29 1.35 1.52; N -0.79 0.99 -2.86; N 2.08 -1.55 1.84; N -0.22 0.01 3.20; N 1.15 -2.87 -0.87; O -2.83 -1.29 1.55"}, "highest_top": {"distance_from_the_lowest_site_Å": 6.3, "film's_bonds_changed_since_then": "none", "neighbours_Å": "N 2.04, O 2.04, N 2.11, N 2.52, O 2.58, N 2.61", "guest's_Bader_charge_e": 0.67, "cell's_moment_μB": 0, "highest_filled_level": {"over_the_film's_valence_edge_eV": -0.54, "share_on_the_guest": 0.38}, "film's_strain_energy_eV": 0.51, "atoms_within_3.6_Å_of_the_guest_xyz": "N -1.62 -1.24 0.04; O 0.57 1.74 -0.90; N 0.67 -1.08 -1.69; Si -2.31 0.15 0.84; Si 1.78 1.70 0.28; Si -0.57 -2.19 -1.05; N -1.35 1.40 1.59; O -0.17 -0.62 2.49; N 2.60 0.19 0.08; Si 2.33 -1.22 -0.99; Si -0.12 1.03 2.74; N 1.28 1.80 2.03; N -2.95 1.30 -0.25; O 2.10 -2.46 0.11; Si 0.29 2.23 -2.50; Si -2.23 2.62 0.67; Si 0.60 -0.54 -3.44; Si -2.24 -2.70 0.76"}, "hops": [{"top_eV": 1.71, "neighbours_at_the_top_Å": "N 2.07, N 2.24, Si 2.37", "next_site_eV": 1.06, "neighbours_there_Å": "N 2.09, N 2.20, O 2.51, N 2.62", "guest_moves_Å": 3.9, "film's_largest_move_Å": 0.3}, {"top_eV": 1.71, "neighbours_at_the_top_Å": "N 2.00, N 2.58, N 2.60, N 2.61, Si 2.80, Si 2.83", "next_site_eV": 1.03, "neighbours_there_Å": "N 2.01, N 2.01, Si 2.44", "guest_moves_Å": 2.9, "film's_largest_move_Å": 0.3}, {"top_eV": 2.09, "neighbours_at_the_top_Å": "N 2.04, O 2.04, N 2.11, N 2.52, O 2.58, N 2.61", "next_site_eV": 1.49, "neighbours_there_Å": "N 1.98, O 2.03, O 2.20, O 2.25", "guest_moves_Å": 6.1, "film's_largest_move_Å": 0.1, "lesser_sites_passed": 2}, {"top_eV": 2.0, "neighbours_at_the_top_Å": "O 2.04, O 2.21, N 2.37, N 2.54, Si 2.63, Si 2.97", "next_site_eV": 1.15, "neighbours_there_Å": "O 2.06, N 2.15, O 2.17, N 2.58", "guest_moves_Å": 3.4, "film's_largest_move_Å": 0.1}], "film's_bonds_changed_at_the_end": "none", "lasting_change_in_the_film_eV": 0.0}}}, "doubts": ["Some of these results are doubtful; see the notes after them."], "notes_on_the_results": {"doubts": ["At the lowest site in cell 3, the guest binds to or undoes a flaw of the cell's own (N with 2 bonds), which may hold some of the charge, and may be rarer in a real film."]}, "run_times": ["further relaxations at one charge, in r²SCAN at the searches' cutoff, in our DFT code, 3 runs (111 atoms): 61 to 80 s each on one H200.", "a stretch of the search for hops, in r²SCAN at the searches' cutoff, in our DFT code, 3 runs (111 atoms): 539 to 739 s each on one H200.", "bands that could complete a lower chain, in r²SCAN at the searches' cutoff, in our DFT code, 2 runs (111 atoms): 15 to 41 s each on one H100.", "single points in r²SCAN, with the search for lower states, in our DFT code, 9 runs (110 to 111 atoms): 134 to 577 s each on 8 vCPUs (AMD EPYC, Intel Xeon).", "single points in r²SCAN, then r²SCAN+rVV10, then PBEsol, with the search for lower states, in our DFT code, 8 runs (111 atoms): 134 to 269 s each on 8 vCPUs (AMD EPYC, Intel Xeon).", "single points in HSE06, then DD-PBE0, with the search for lower states, in our DFT code, 8 runs (111 atoms): 14 to 27 s each on one H200.", "relaxations of the film with the guest taken out, in r²SCAN at the searches' cutoff, in our DFT code, 3 runs (110 atoms): 141 to 166 s each on 4 vCPUs (Intel Xeon).", "single point with r²SCAN, then the RPA, in our DFT code, 2 runs (111 atoms): 36 to 38 s each on one H200."]}